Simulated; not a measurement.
{"series": "cyclo[C(CH2CH3)CH(O)CHCHCHCH]* → cyclo[C(CH2CH2)CH(O)CHCHCHCH]* + H*, on the clean faces of conductors", "what_changes": "the face", "about": "These values are gathered from the members' own records, and the series may have further members that aren't given here. A pair of members is compared in the methods that have both. The methods disagree on it if two put it in opposite orders, each by more than any stated margin, and it's otherwise too close to tell if one is within that margin. Signs are counted likewise. A percentage is null where the mean size is within the margin. Agreement between methods doesn't show that they're right.", "quantities": [{"quantity": "the reaction's energy, in eV", "methods_and_checks": ["Plane-wave PAW DFT. rev-vdW-DF2 made the structures and vibrations, from starts that learned potentials proposed, and r²SCAN+rVV10, optB88-vdW and RPBE are single points on those structures. optB88-vdW is close kin to rev-vdW-DF2, so their agreement shows little, and RPBE has no dispersion, so it binds large fragments too weakly. A star marks what is adsorbed. Each fragment is alone in its cell on a clean face, where a film that grows is crowded and rough. Energies are electronic, with no zero-point energy unless they say so. Against 9 binding energies of H, O and small molecules on Ru, Rh and Ir, derived from measurements, the mean absolute error was 0.33 eV (29% of the mean size) in rev-vdW-DF2, 0.49 (43%) in r²SCAN+rVV10, 0.33 (29%) in optB88-vdW and 0.29 (25%) in RPBE. In rev-vdW-DF2, all of them were too strong. RPBE's error is mostly that of NH₃ and two alkanes, which it binds too weakly or not at all. In rev-vdW-DF2, 7 differences between them of over 0.2 eV (0.61 on average) were 25% off, and 100% had the right sign. So rev-vdW-DF2 missed our pass mark (0.2 eV and 25%, with differences under 50% off and 85% right in sign). Trends between faces are barely tested. No measured case had a halogen, a precursor or a large ligand, or was on Mo or a compound."], "members": [{"member": "Ru(10-11)", "rev-vdW-DF2": -0.36, "r²SCAN+rVV10": -0.49, "optB88-vdW": -0.22, "RPBE": 0.04}, {"member": "Ru(10-15)", "rev-vdW-DF2": -0.35, "r²SCAN+rVV10": -0.4, "optB88-vdW": -0.32, "RPBE": -0.24}], "agreement": {"margin": 0.05, "all methods but RPBE": {"on_each_member's_sign": {"agree": 2, "disagree": 0}, "on_each_pair's_order": {"agree": 0, "disagree": 1}}, "all methods": {"on_each_member's_sign": {"agree": 1, "disagree": 0, "too_close_to_tell": 1}, "on_each_pair's_order": {"agree": 0, "disagree": 1}}, "r²SCAN+rVV10 against rev-vdW-DF2": {"on_each_member's_sign": {"agree": 2, "disagree": 0}, "on_each_pair's_order": {"agree": 0, "disagree": 0, "too_close_to_tell": 1}, "mean_difference": -0.09, "mean_absolute_difference_as_percent_of_the_mean_size": 25.4, "mean_absolute_difference_in_changes_between_members_as_percent_of_their_mean_size": null}, "optB88-vdW against rev-vdW-DF2": {"on_each_member's_sign": {"agree": 2, "disagree": 0}, "on_each_pair's_order": {"agree": 0, "disagree": 0, "too_close_to_tell": 1}, "mean_difference": 0.085, "mean_absolute_difference_as_percent_of_the_mean_size": 23.9, "mean_absolute_difference_in_changes_between_members_as_percent_of_their_mean_size": null}, "RPBE against rev-vdW-DF2": {"on_each_member's_sign": {"agree": 1, "disagree": 0, "too_close_to_tell": 1}, "on_each_pair's_order": {"agree": 0, "disagree": 0, "too_close_to_tell": 1}, "mean_difference": 0.255, "mean_absolute_difference_as_percent_of_the_mean_size": 71.8, "mean_absolute_difference_in_changes_between_members_as_percent_of_their_mean_size": null}}}, {"quantity": "the barrier, as the rise from the reactants to the highest of them, the top and the products, in eV", "methods_and_checks": ["Plane-wave PAW DFT. rev-vdW-DF2 made the structures and vibrations, from starts that learned potentials proposed, and r²SCAN+rVV10, optB88-vdW and RPBE are single points on those structures. optB88-vdW is close kin to rev-vdW-DF2, so their agreement shows little, and RPBE has no dispersion, so it binds large fragments too weakly. A star marks what is adsorbed. Each fragment is alone in its cell on a clean face, where a film that grows is crowded and rough. Energies are electronic, with no zero-point energy unless they say so. Against 15 barriers of small molecules on Ru, Rh, Ir and NiAl, derived from measurements (three are those of functionals that match molecular beams, one of them RPBE), the mean absolute error was 0.41 eV (46% of the mean size) in rev-vdW-DF2, 0.50 (55%) in r²SCAN+rVV10, 0.35 (39%) in optB88-vdW and 0.16 (18%) in RPBE. On average rev-vdW-DF2 put the 7 from the gas 0.56 eV (77%) too low, the 5 splittings on the surface 0.29 eV (31%) too low and the 3 recombinations 0.28 eV (22%) too high. In rev-vdW-DF2, 29 differences between them of over 0.2 eV (0.87 on average) were 58% off, and 86% had the right sign. So rev-vdW-DF2 missed our pass mark (0.2 eV and 25%, with differences under 50% off and 85% right in sign). RPBE met it. Trends between faces are barely tested. No measured case had a halogen, a precursor or a large ligand, or was on Mo or a silicide."], "members": [{"member": "Ru(10-11)", "rev-vdW-DF2": 0.57, "r²SCAN+rVV10": 0.6, "optB88-vdW": 0.65, "RPBE": 0.81}, {"member": "Ru(10-15)", "rev-vdW-DF2": 0.44, "r²SCAN+rVV10": 0.45, "optB88-vdW": 0.53, "RPBE": 0.63}], "agreement": {"margin": 0.05, "all methods but RPBE": {"on_each_member's_sign": {"agree": 2, "disagree": 0}, "on_each_pair's_order": {"agree": 1, "disagree": 0}}, "all methods": {"on_each_member's_sign": {"agree": 2, "disagree": 0}, "on_each_pair's_order": {"agree": 1, "disagree": 0}}, "r²SCAN+rVV10 against rev-vdW-DF2": {"on_each_member's_sign": {"agree": 2, "disagree": 0}, "on_each_pair's_order": {"agree": 1, "disagree": 0}, "mean_difference": 0.02, "mean_absolute_difference_as_percent_of_the_mean_size": 4.0, "mean_absolute_difference_in_changes_between_members_as_percent_of_their_mean_size": 15.4}, "optB88-vdW against rev-vdW-DF2": {"on_each_member's_sign": {"agree": 2, "disagree": 0}, "on_each_pair's_order": {"agree": 1, "disagree": 0}, "mean_difference": 0.085, "mean_absolute_difference_as_percent_of_the_mean_size": 16.8, "mean_absolute_difference_in_changes_between_members_as_percent_of_their_mean_size": 7.7}, "RPBE against rev-vdW-DF2": {"on_each_member's_sign": {"agree": 2, "disagree": 0}, "on_each_pair's_order": {"agree": 1, "disagree": 0}, "mean_difference": 0.215, "mean_absolute_difference_as_percent_of_the_mean_size": 42.6, "mean_absolute_difference_in_changes_between_members_as_percent_of_their_mean_size": 38.5}}}]}